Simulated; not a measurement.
{"formula": "SrSn4Te5", "space_group": "Immm", "property": "relaxed structure and formation energy", "method": {"name": "r²SCAN+rVV10", "program": "our DFT code", "known_error": "On compounds with a large volume per atom in our tests, it missed measured formation enthalpies by 0.06 eV per atom and volumes by 1.7% on average. Its competing phases and elements may have used any of our builds. Put on one zero, their energies agreed within 0.13 meV per atom in nine of ten, but about one magnetic run in fifty ended in another state."}, "notes": ["A learned potential took the relaxation's first steps, and DFT finished it. No distortion of lower symmetry was looked for, except any that an order of spins or orbitals brings, so the crystal may be unstable against one.", "The values with spin–orbit coupling rest on a further run, with no atom moved. All the others leave it out. In our tests on six compounds, our DFT code and VASP differed by 0.01 eV per atom on average in the coupling's effect on the formation energy.", "The hull is built from a list of measured and predicted phases of these elements, in the same method. Most of those were relaxed by a learned potential and then loosely by DFT, which in a few left the potential's cell as it was.", "A label such as Sn1 counts that element's sites, in the structure's order.", "The formation energy is relative to fcc Sr (ferromagnetic in r²SCAN+rVV10, unlike the real metal; the moments lower that metal by about 8 meV per Sr atom), grey Sn and trigonal Te.", "Our list of phases has no other structure of this formula, so none was compared.", "Its two gaps alone don't show whether spin–orbit coupling has inverted the bands.", "Without spin–orbit coupling, a narrow gap in r²SCAN+rVV10 of a compound of Sb, Te, Hg or Tl can be too wide as well as too narrow.", "With spin–orbit coupling a gap in r²SCAN+rVV10 is usually too narrow, unless the bands are inverted, so it needn't be nearer the real one than the gap without."], "caution": "Some of these results are doubtful; see the notes after them.", "structure": {"cell": {"a": 4.526, "b": 6.401, "c": 22.737}, "sites": [["Sr", "2a", 0, 0, 0], ["Sn", "4i", 0, 0, 0.2024], ["Sn", "4i", 0, 0, 0.3989], ["Te", "2d", 0.5, 0, 0.5], ["Te", "4j", 0.5, 0, 0.1054], ["Te", "4j", 0.5, 0, 0.3013]], "relaxed_in": "r²SCAN+rVV10", "before_relaxation": {"source": "a calculated one from the Alexandria database", "space_group": "Immm", "cell": {"a": 4.572, "b": 6.467, "c": 22.995}, "sites": [["Sr", "2a", 0, 0, 0], ["Sn", "4i", 0, 0, 0.2027], ["Sn", "4i", 0, 0, 0.3991], ["Te", "2d", 0.5, 0, 0.5], ["Te", "4j", 0.5, 0, 0.1052], ["Te", "4j", 0.5, 0, 0.3011]]}}, "values": {"formation_energy_eV_per_atom": -0.607, "energy_above_hull_meV_per_atom": 28, "cohesive_energy_eV_per_atom": 3.44, "band_gap_eV": 0.5, "gap_is_direct": false, "least_direct_gap_eV": 0.54, "density_g_per_cm3": 6.05, "volume_Å3_per_atom": 32.93, "magnetic_order": "none", "formation_energy_with_spin_orbit_eV_per_atom": -0.594, "band_gap_with_spin_orbit_eV": 0.32, "least_direct_gap_with_spin_orbit_eV": 0.32, "dimensions_of_bonding": 3, "is_polar": false, "nearest_neighbours_Å": {"Sn–Te": 3.16, "Sr–Te": 3.2}, "neighbours": {"Sr": "6 Te (2 at 3.20 and 4 at 3.30 Å) [SrTe₆ octahedron, angles 87 to 93°]", "Sn1": "6 Te (2 at 3.16, 2 at 3.19 and 2 at 3.20 Å) [SnTe₆ octahedron]", "Sn2": "6 Te (2 at 3.17, 2 at 3.20 and 2 at 3.23 Å) [SnTe₆ octahedron]", "Te1": "2 Sr at 3.20 Å and 4 Sn at 3.23 Å", "Te2": "4 Sn (2 at 3.16 and 2 at 3.20 Å) and 2 Sr at 3.30 Å", "Te3": "6 Sn (2 at 3.17, 2 at 3.19 and 2 at 3.20 Å)"}, "lowest_mixture_of_other_formulas": [{"formula": "SnTe", "space_group": "Fm-3m", "share_of_atoms": 0.8, "formation_energy_eV_per_atom": -0.283, "structure_is_from": "the Materials Project"}, {"formula": "SrTe", "space_group": "Fm-3m", "share_of_atoms": 0.2, "formation_energy_eV_per_atom": -2.04, "structure_is_from": "the Materials Project"}], "energy_above_that_mixture_meV_per_atom": 28}, "notes_on_the_results": {"notes": ["With a gap as narrow as this crystal's, r²SCAN+rVV10 can put the wrong valley lowest, as it does in Ge.", "Through its 6 Te, Sr shares edges with 2 Sr and 10 Sn, and corners with 2 Sr (Sr–Te–Sr 180°) and 4 Sn. Through its 6 Te, Sn1 shares edges with 1 Sr and 11 Sn, and corners with 2 Sr and 4 Sn (Sn–Te–Sn 177 to 180°). Through its 6 Te, Sn2 shares edges with 4 Sr and 8 Sn, and corners with 6 Sn (Sn–Te–Sn 177 to 180°).", "The relaxed crystal is itself among the listed phases, one from Alexandria.", "No moments survive from a start with parallel spins.", "The band gap is indirect, from a point near k = (0, 0.45, 0) to the zone-boundary point k = (0.5, 0.5, 0). The least direct gap lies at a point near k = (0, 0.45, 0). Here k is in the reciprocal axes of the conventional cell."]}, "run_times": {"relaxation_and_ground_state": ["The learned potential PET-MAD, first guess at the structure, which DFT may not use (10 atoms): 11 s on 4 vCPUs (AMD EPYC).", "Our DFT code, r²SCAN+rVV10 single point, 3 runs (10 atoms): from 11 s (40 k-points) to 21 s (120 k-points) on 4 vCPUs (AMD EPYC), summing to 50 s.", "Our DFT code, r²SCAN+rVV10 relaxation (10 atoms, 64 k-points, 6 steps): 12 s on 16 vCPUs (AMD EPYC).", "Our DFT code, r²SCAN+rVV10 single point with band energies, 3 runs (10 atoms, 80 k-points): from 11 s (bands at 64 k-points) to 12 s (bands at 77 k-points) on 16 vCPUs (AMD EPYC), summing to 35 s.", "Our DFT code, r²SCAN+rVV10 single point with band energies (10 atoms, 80 k-points, bands at 17 k-points): 16 s on 4 vCPUs (AMD EPYC).", "Our DFT code, r²SCAN+rVV10+SOC single point with band energies, 2 runs (10 atoms, 40 k-points): 12 s (bands at 10 k-points) and 20 s (with a search for the band edges over many further k-points) on 16 vCPUs (AMD EPYC).", "Together these used 26 vCPU-minutes."]}}